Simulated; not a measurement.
{"formula": "FeTe2O5Cl", "space_group": "P2_1/c", "property": "altermagnetism and spin splitting", "method": {"name": "r²SCAN+U+rVV10 (U = 2.5 eV on Fe)", "program": "dft", "known_error": "Its classing of a given order agreed with a second analysis for all 137 antiferromagnets in our tests, so it is as sure as the calculated order and structure."}, "notes": ["These values belong to the calculated collinear order, which may well not be the real one, and another order would have others.", "The values leave out spin–orbit coupling.", "The remaining notes are on the crystal's structure and ground state.", "In our tests on oxides, the gap in r²SCAN with a U missed measured ones by 0.5 eV on average, and was about as often too wide as too narrow.", "r²SCAN+U+rVV10 can choose the wrong magnetic order, or give one to a crystal that really has none."], "values": {"is_altermagnet": false, "largest_spin_moment_within_a_sphere_μB": 3.94, "best_other_order_less_best_altermagnet_meV_per_magnetic_atom": -3.8}, "measured": ["Measured: ordered moment 4 μB (for Fe, roughly, the largest amplitude in an elliptical, modulated cycloid, at 6 K, by neutron diffraction, on a single crystal)."], "structure": {"cell": {"a": 13.141, "b": 6.591, "c": 14.041, "beta": 108.93}, "sites": [["Fe", "4e", 0.0653, 0.2063, 0.1452], ["Fe", "4e", 0.12, 0.5007, 0.9768], ["Te", "4e", 0.1109, 0.6923, 0.2174], ["Te", "4e", 0.203, 0.5156, 0.5235], ["Te", "4e", 0.2912, 0.2044, 0.3637], ["Te", "4e", 0.3693, 0.0299, 0.6486], ["Cl", "4e", 0.3858, 0.6389, 0.7819], ["Cl", "4e", 0.4325, 0.7054, 0.05], ["O", "4e", 0.0168, 0.2522, 0.2582], ["O", "4e", 0.0386, 0.5124, 0.1042], ["O", "4e", 0.0922, 0.6991, 0.4465], ["O", "4e", 0.1013, 0.5768, 0.6364], ["O", "4e", 0.1132, 0.2144, 0.0182], ["O", "4e", 0.1925, 0.0118, 0.3787], ["O", "4e", 0.2205, 0.2323, 0.7261], ["O", "4e", 0.2203, 0.0553, 0.8951], ["O", "4e", 0.2324, 0.5933, 0.0977], ["O", "4e", 0.3416, 0.2339, 0.5533]], "relaxed_in": "r²SCAN+U+rVV10 (U = 2.5 eV on Fe)", "starting_structure": "a measured one from the Crystallography Open Database"}, "ground_state": {"method": "r²SCAN+U+rVV10", "program": "dft", "energy_above_hull_meV_per_atom": 5, "magnetic_order": "antiferromagnetic"}, "notes_on_the_results": {"notes": ["In the calculated order, spins are opposed in all of the Fe1–Fe2 pairs at 3.14 Å and in all at 3.31 Å. An element's sites are numbered as they come in the structure. The real crystal's pattern can be another.", "It isn't an altermagnet, since a translation takes one spin's atoms to the other's, which makes the two spins' bands the same at every k-point. Of the orders that were searched, the best altermagnet lies 3.8 meV per Fe higher. That compares the best order of each sort on the structure and k-points of the search's rougher runs, and so leaves out what each gains by relaxing."]}}